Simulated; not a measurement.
{"formula": "Y3RhAu", "space_group": "P2_1/c", "property": "Mössbauer parameters", "of": {"nucleus": "197Au"}, "method": {"name": "r²SCAN", "program": "dft", "known_error": "Those of linear gold(I) were 11 to 38% too small, and those of square-planar gold(III) up to 1.9 mm/s off, most of all where the measured one is near zero."}, "notes": ["Spin–orbit coupling is left out, which can move the gradients at and beside Au. In our tests it moved some heavy elements' by next to nothing, and Bi's in Bi₂Se₃ by over half.", "The line was fitted to shifts from −1.47 to +2.45 mm/s, so one outside that range may be further off."], "structure": {"cell": {"a": 8.781, "b": 7.23, "c": 8.227, "beta": 104.59}, "sites": [["Y", "4e", 0.0445, 0.006, 0.2157], ["Y", "4e", 0.277, 0.6495, 0.1018], ["Y", "4e", 0.3467, 0.1824, 0.989], ["Rh", "4e", 0.0606, 0.1875, 0.519], ["Au", "4e", 0.4138, 0.5402, 0.8127]], "relaxed_in": "r²SCAN", "starting_structure": "a calculated one from the Alexandria database"}, "values": {"sites": {"Au": {"isomer_shift_mm_per_s": null, "quadrupole_splitting_mm_per_s": 2.28, "Vzz_1e21_V_per_m2": 20.4, "asymmetry": 0.56, "Vzz_axis": "at 39° to its shortest bond (to Y)"}}}, "ground_state": {"method": "r²SCAN", "program": "dft", "energy_above_hull_meV_per_atom": 32, "magnetic_order": "none"}, "notes_on_the_results": {"notes": ["The parameters are for atoms at rest. Velocities are for the γ ray of 77.3 keV. The splitting has the sign of eQVzz, for the ground level's tabulated quadrupole moment Q of +547 mb (Stone, IAEA, INDC(NDS)-0833, 2021).", "At Au the isomer shift comes out as +7.04 mm/s.", "By Löwdin's projections in the DFT code, Au's d orbitals hold 9.57 electrons, and dxy + dx²−y² − (dxz + dyz)/2 − dz² is 0.00, with z along the axis of Vzz. These counts move charge from anions to cations, so they compare only between sites with like neighbours, and to about 0.03 electron. A positive imbalance makes Vzz more positive, but uneven p orbitals, which aren't counted, often outweigh it.", "The isomer shift is against a source in Pt, from the density at the nucleus by a straight line that is fitted to the measured shifts of 12 sites. It misses those by nearly a fifth of their range, so the shift isn't given as a value."]}, "run_times": {"this_property": ["r²SCAN single point with electric field gradients (20 atoms, 420 k-points): 2.1 min on 16 vCPUs (Intel Xeon).", "r²SCAN single point with electric field gradients on a coarser k-mesh as a check (20 atoms, 200 k-points): 2.4 min on 4 vCPUs (Intel Xeon).", "r²SCAN single point (20 atoms, 200 k-points): 52 s on 16 vCPUs (Intel Xeon).", "Together these used 58 vCPU-minutes."]}}